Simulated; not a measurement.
{"formula": "Y3Mg3IrCuGa", "space_group": "P-6", "property": "orbital make-up of the electronic states", "method": {"name": "r²SCAN, with Löwdin's projections of the states", "program": "our DFT code", "known_error": "In our tests on 61 crystals, our DFT code and VASP agreed within 0.05 eV on a centre and 1 point on a share nine times in ten, but another choice of orbitals often changes a share by 10 to 60% of itself, and typically moves a centre by 0.1 eV, or by 0.3 for an early metal's d and 0.7 for a metal's p."}, "notes": ["Our DFT code projects the states on free atoms' orbitals, made orthogonal by Löwdin's method, and our own script averages over energy, so counts and shares are approximate.", "A shell's centre is the mean energy of the middle 80% of its filled states, over all its element's atoms, and its marks are the means around their 10% and 90% points. Its count includes its share of the bonds, so a formally empty shell has one too.", "Energies are from the Fermi level, and states are counted down to −12 eV, or −17 for Y 4d, Ga 4s and Ga 4p. A shell may have gaps between its marks, so its centre is a mean and needn't be a level. Weight in a distant band can pull a mark far out, and the centre too.", "Densities of states are of both spins, and are converged to about 5%, except beside narrow peaks and in dips. Those at the Fermi level are averaged over about 0.1 eV, so beside a steep edge they take in its tail.", "The rest of the states lies in shells that aren't named, such as most elements' outer s, or in no orbital, as between the atoms. Most metals' empty p shells aren't projected on, so their neighbours' counts and shares take in part of that weight.", "The d shell of Y is wide enough to take in part of the neighbours' states, so its weight in the filled states and at the Fermi level can be too high.", "These states are calculated without spin–orbit coupling, which would split Ir 5d."], "values": {"filled_shells": {"Y 4d": {"electrons_per_atom": 2.3, "centre_eV": -1.95, "lower_mark_eV": -4.3, "upper_mark_eV": -0.2}, "Ir 5d": {"electrons_per_atom": 8.2, "centre_eV": -2.53, "lower_mark_eV": -3.3, "upper_mark_eV": -1.5}, "Cu 3d": {"electrons_per_atom": 9.8, "centre_eV": -3.15, "lower_mark_eV": -3.5, "upper_mark_eV": -2.8}, "Ga 4s": {"electrons_per_atom": 1.4, "centre_eV": -6.21, "lower_mark_eV": -7.3, "upper_mark_eV": -3.1}, "Ga 4p": {"electrons_per_atom": 2.9, "centre_eV": -1.67, "lower_mark_eV": -3.9, "upper_mark_eV": -0.4}}, "states_at_the_fermi_level_per_eV_per_atom": 0.75, "mean_states_per_eV_per_atom_in_ranges_from_the_fermi_level": {"−1.5 to 0 eV": 0.54, "−0.3 to 0 eV": 0.65, "0 to 0.3 eV": 0.71, "0 to 1.5 eV": 0.49}, "shares_at_the_fermi_level_percent": {"Y 4d": 55, "Ga 4p": 9, "Ir 5d": 4, "Cu 3d": 1, "the rest": 31}, "states_at_the_fermi_level_per_eV_per_atom_of_its_element": {"Y 4d": 1.23, "Ir 5d": 0.27, "Cu 3d": 0.078, "Ga 4s": 0.026, "Ga 4p": 0.58}}, "structure": {"cell": {"a": 7.589, "c": 3.896}, "sites": [["Y", "3j", 0.3112, 0.0713, 0], ["Mg", "3k", 0.088, 0.663, 0.5], ["Ir", "1b", 0, 0, 0.5], ["Cu", "1c", "1/3", "2/3", 0], ["Ga", "1f", "2/3", "1/3", 0.5]], "relaxed_in": "r²SCAN", "starting_structure": "a calculated one from the Open Quantum Materials Database"}, "ground_state": {"method": "r²SCAN", "program": "our DFT code", "energy_above_hull_meV_per_atom": 10, "magnetic_order": "none"}, "notes_on_the_results": {"notes": ["Within 1.5 eV of the Fermi level the density of states, per eV and atom and averaged over about 0.1 eV, is highest (0.83) at −0.45 eV. It stays above half of that from −0.78 to +0.53 eV. Within 1.5 eV of the Fermi level it is lowest (0.32) at +0.75 eV."]}, "run_times": {"this_property": ["Our DFT code, r²SCAN single point with density of states (9 atoms, 324 k-points, 1,700-point k-mesh for the density of states): 32 s on 16 vCPUs (Intel Xeon)."]}}